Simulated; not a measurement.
{"formula": "Mg4Pt3Ag", "space_group": "R-3m", "property": "orbital make-up of the electronic states", "method": {"name": "r²SCAN, with Löwdin's projections of the states", "program": "our DFT code", "known_error": "In our tests on 61 crystals, our DFT code and VASP agreed within 0.05 eV on a centre and 1 point on a share nine times in ten, but another choice of orbitals often changes a share by 10 to 60% of itself, and typically moves a centre by 0.1 eV, or by 0.3 for an early metal's d and 0.7 for a metal's p."}, "notes": ["Our DFT code projects the states on free atoms' orbitals, made orthogonal by Löwdin's method, and our own script averages over energy, so counts and shares are approximate.", "A shell's centre is the mean energy of the middle 80% of its filled states, over all its element's atoms, and its marks are the means around their 10% and 90% points. Its count includes its share of the bonds, so a formally empty shell has one too.", "Energies are from the Fermi level, and states are counted down to −12 eV. A shell may have gaps between its marks, so its centre is a mean and needn't be a level. Weight in a distant band can pull a mark far out, and the centre too.", "Densities of states are of both spins, and are converged to about 5%, except beside narrow peaks and in dips. Those at the Fermi level are averaged over about 0.1 eV, so beside a steep edge they take in its tail.", "These states are calculated without spin–orbit coupling, which would split Pt 5d."], "caution": "Some of these results are doubtful; see the notes after them.", "structure": {"cell": {"a": 4.491, "c": 22.026}, "sites": [["Mg", "6c", 0, 0, 0.1226], ["Mg", "6c", 0, 0, 0.3725], ["Pt", "3a", 0, 0, 0], ["Pt", "6c", 0, 0, 0.2489], ["Ag", "3b", 0, 0, 0.5]], "relaxed_in": "r²SCAN", "starting_structure": "a calculated one from the Alexandria database"}, "values": {"filled_shells": {"Pt 5d": {"electrons_per_atom": 9.5, "centre_eV": -3.23, "lower_mark_eV": -4.7, "upper_mark_eV": -1.9}, "Ag 4d": {"electrons_per_atom": 9.9, "centre_eV": -5.52, "lower_mark_eV": -6.0, "upper_mark_eV": -4.1}}, "states_at_the_fermi_level_per_eV_per_atom": 0.31, "mean_states_per_eV_per_atom_in_ranges_from_the_fermi_level": {"−1.5 to 0 eV": 0.28, "−0.3 to 0 eV": 0.32, "0 to 0.3 eV": 0.31, "0 to 1.5 eV": 0.27}, "shares_at_the_fermi_level_percent": {"Pt 5d": 26, "Ag 4d": 2, "the rest": 72}, "states_at_the_fermi_level_per_eV_per_atom_of_its_element": {"Pt 5d": 0.21, "Ag 4d": 0.046}}, "ground_state": {"method": "r²SCAN", "program": "our DFT code", "energy_above_hull_meV_per_atom": 18, "magnetic_order": "none"}, "notes_on_the_results": {"notes": ["Within 1.5 eV of the Fermi level the density of states, per eV and atom and averaged over about 0.1 eV, is highest (0.43) at the lower end of that range. Within 1.5 eV of the Fermi level it is lowest (0.21) at −1.15 eV.", "The rest of the states lies in shells that aren't named, such as most elements' outer s, or in no orbital, as between the atoms. At the Fermi level it is so large that the named shells are a poor description. Most metals' empty p shells aren't projected on, so their neighbours' counts and shares take in part of that weight."]}, "run_times": {"this_property": ["Our DFT code, r²SCAN single point with density of states (8 atoms, 9×9×9 k-mesh, 17×17×17 k-mesh for the density of states): 17 s on 16 vCPUs (AMD EPYC)."]}}